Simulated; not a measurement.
{"formula": "Bi3GaS6", "space_group": "Cmc2_1", "property": "point defect", "of": {"defect": "F on S's site", "site": ["S", "8b", 0.1608, 0.028, 0.2877]}, "method": {"name": "r²SCAN+rVV10 supercell at one k-point, searched from several starting structures in PBEsol, corrected for its size, and set against HSE06's band edges", "program": "VASP 6.6.1, with our DFT code for the band edges and the permittivity, and pydefect 0.10.1 for the correction"}, "notes": ["Charges from +1 to −1 were calculated, in a supercell of 60 atoms whose images lie 10.9 Å apart. There, at one mean-value k-point, away from Γ, VASP relaxed 14 defect structures with PBEsol, and then, with r²SCAN+rVV10, the best at each charge that the defect held. A relaxation stops, often at its first step in the second functional, once it is predicted to gain under 4 meV more in the first or 8 meV in the second, and that gain is counted. One that runs out of steps may have up to 50 meV left. The size correction (after Kumagai and Oba) uses a static permittivity of 40 to 90 by axis. Of three sites it is on the one that is lowest at a charge of +1, by 0.14 and 0.22 eV in PBEsol. Its other charges were started only there, and on another site its levels may differ. Of the four sites that S has, only three were calculated.", "Only the nearest neighbours are listed, so longer bonds may be left out.", "The remaining notes are on the crystal's structure and ground state.", "Without spin–orbit coupling, the gap in r²SCAN+rVV10 of a compound of Pb, Bi or Po can be far wider than the real one, as it is in PbTe and Bi₂Te₃.", "With spin–orbit coupling a gap in r²SCAN+rVV10 is usually too narrow, so it needn't be nearer the real one than the gap without."], "caution": "Some of these results are doubtful; see the notes after them.", "values": {"host_band_gap_eV": 2.14, "stable_charges": [1, -1], "transition_levels": [{"charges": "+1/-1", "above_valence_band_eV": 1.67, "below_conduction_band_eV": 0.47}], "formation_energy_with_fermi_level_at_valence_band_top_eV": {"+1": -1.02, "-1": 2.31}, "formation_energy_with_fermi_level_in_mid_gap_eV": 0.05, "growth_for_these_energies": {"favours_the_defect": "most", "chemical_potentials_from_elements_at_0_K_eV": {"F": -3.44, "S": -0.38}, "in_equilibrium_with": ["the phases into which the crystal would decompose, in its place", "solid Bi₂S₃ from the Materials Project", "solid Ga₂S₃ from the Materials Project", "solid GaF₃ from the Materials Project", "solid BiGa₂S₄ from the Materials Project"]}}, "structure": {"cell": {"a": 10.984, "b": 13.597, "c": 6.538}, "sites": [["Bi", "4a", 0, 0.1019, 0], ["Bi", "8b", 0.1861, 0.3959, 0.0706], ["Ga", "4a", 0, 0.3022, 0.6146], ["S", "4a", 0, 0.2798, 0.2744], ["S", "4a", 0, 0.4553, 0.7572], ["S", "8b", 0.1608, 0.028, 0.2877], ["S", "8b", 0.1639, 0.2353, 0.7826]], "relaxed_in": "r²SCAN+rVV10", "starting_structure": "a calculated one from the Alexandria database"}, "ground_state": {"method": "r²SCAN+rVV10", "program": "our DFT code", "energy_above_hull_meV_per_atom": 34, "magnetic_order": "none"}, "notes_on_the_results": {"notes": ["Aligned by the mean electrostatic potential, HSE06's valence-band top lies 0.29 eV below r²SCAN+rVV10's, and its conduction-band bottom 0.14 eV above r²SCAN+rVV10's, whose gap is 1.71 eV with the supercell's settings. These values leave out spin–orbit coupling, which narrows the ground state's gap by 0.51 eV. Unless it is said below, a deep level stays put while those edges move, so its depth changes by that edge's shift.", "The level (+1/−1) takes more than one electron at once (negative U), and there the charge 0 lies 0.47 eV higher by a hydrogen-like estimate.", "At a charge of +1, it has 2 Bi at 2.30 to 2.48 Å, where S had 4 Bi at 2.71 to 2.86 Å (of which 2 Bi are now 3.51 Å away), and lies 0.6 Å off the site. At a charge of −1, it has 3 Bi at 2.37 to 2.80 Å, where S had 4 Bi at 2.71 to 2.86 Å (of which 1 Bi is now 3.27 Å away), and lies 0.6 Å off the site, and one Bi atom has moved 0.9 Å off its site.", "These energies put the crystal 34 meV per atom above its competing phases of other formulas, so it is taken as level with them, which narrows the chemical potentials' range or fixes them.", "At a charge of −1 the extra electrons spread widely from each of the search's usual starting structures that settled in PBEsol, whose conduction band lies too low. So four distorted starting structures were relaxed again at a k-point where that band lies 0.19 eV higher. The lowest structure that kept those electrons localised was relaxed in r²SCAN+rVV10 at the usual k-point, and kept them there too.", "F₂ is taken as no richer than at 1000 K and 1 bar, and all else is at 0 K. With the Fermi level less than 1.02 eV above the valence-band top its energy is below zero, so it would form until it had pushed the Fermi level back."], "on_the_method": {"known_error": "Twenty donors' levels were 0.15 eV from measured ones on average, but the seven deeper than 0.1 eV were 0.4 off and the worst 1.4; formation energies were 0.5 eV off for Schottky and Frenkel pairs, nearly all in halides, and a like calculation of neutral oxygen vacancies was 0.8 eV off."}}, "run_times": {"this_property": ["Our DFT code, r²SCAN single point, 2 runs (20 atoms): 16 s (24 k-points) and 53 s (90 k-points) on 4 vCPUs (AMD EPYC).", "Our DFT code, r²SCAN single point with band energies, 2 runs (20 atoms, 24 k-points): 20 s (bands at 36 k-points) and 21 s (bands at 50 k-points) on 16 vCPUs (AMD EPYC).", "Our DFT code, r²SCAN single point with band energies (20 atoms, 24 k-points, bands at 7 k-points): 23 s on 4 vCPUs (AMD EPYC).", "Our DFT code, HSE06 single point with band energies (20 atoms, 36 k-points, bands at 6 k-points): 2.6 min on 32 vCPUs (Intel Xeon).", "Our DFT code, r²SCAN single point with band energies (20 atoms, 54 k-points, bands at 4 k-points): 37 s on 4 vCPUs (Intel Xeon).", "Our DFT code, r²SCAN DFPT Γ-point phonons, permittivity and Born charges with their ground state (20 atoms, 36 k-points, further k-points of its own for the field's response): 2.5 min on 16 vCPUs (Intel Xeon).", "Our DFT code, r²SCAN DFPT Γ-point phonons with their ground state (20 atoms, 120 k-points): 8.0 min on 16 vCPUs (Intel Xeon).", "pydefect, finite-size charge corrections, 13 runs: 2 to 4 s each on 4 vCPUs, summing to 36 s.", "Its runs, timed or not, include those on the perfect crystal, and any on an element, but not those behind its hull of competing phases."]}}